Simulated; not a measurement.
{"formula": "In3CrZr3S8", "space_group": "P2_1/m", "property": "Bader charges", "method": {"name": "r²SCAN, with Bader's analysis of the density", "program": "our DFT code", "known_error": "In our tests on over 100 crystals, our DFT code's and VASP's mean charges of an element differed by 0.01 e in the median, and by about 0.3 e at most, in perchlorates, where our DFT code's match a calculation with all the electrons."}, "notes": ["Sites are numbered by element in the order of the structure's list, and are given only where an element's atoms differ by 0.05 e or more.", "A Bader charge is not an oxidation state: in a salt it's usually smaller, and in an alloy it also counts how the atoms share the space.", "Our own script averages the atoms' charges, and gives any maximum of the density on a bond between two like atoms of a non-metal or metalloid to those atoms.", "Electrons between the atoms, as in an electride, count as an atom's unless the density has a maximum there.", "The remaining notes are on the crystal's structure and ground state.", "Without a U, r²SCAN can turn an insulating sulfide or selenide with moments into a metal, as r²SCAN did GaV₄S₈ in our tests, though most such metals had no gap in HSE06 either.", "r²SCAN can give a metal moments that are too large, or that the real one lacks, and can choose the wrong order."], "caution": "The crystal's structure or ground state is in some doubt; see the notes after the results.", "values": {"mean_charges_e": {"In": 0.64, "Cr": 1.4, "Zr": 2.06, "S": -1.18}, "charges_of_unlike_sites_e": {"In1": 0.58, "In2": 0.69, "In3": 0.64, "Zr1": 2.1, "Zr2": 2.02, "Zr3": 2.06, "S1": -1.27, "S2": -1.23, "S3": -1.15, "S4": -1.17, "S5": -1.17, "S6": -1.15}, "mean_basin_volumes_Å3": {"In": 29.4, "Cr": 10.0, "Zr": 12.8, "S": 26.8}}, "structure": {"cell": {"a": 9.024, "b": 7.205, "c": 11.438, "beta": 105.65}, "sites": [["In", "2a", 0, 0, 0], ["In", "2d", 0.5, 0, 0.5], ["In", "2e", 0.2101, 0.25, 0.2403], ["Cr", "2e", 0.7493, 0.25, 0.2505], ["Zr", "2b", 0.5, 0, 0], ["Zr", "2c", 0, 0, 0.5], ["Zr", "2e", 0.2493, 0.25, 0.7441], ["S", "2e", 0.2105, 0.25, 0.5136], ["S", "2e", 0.2932, 0.25, 0.9774], ["S", "2e", 0.7106, 0.25, 0.0284], ["S", "2e", 0.7882, 0.25, 0.4722], ["S", "4f", 0.0502, 0.5109, 0.7331], ["S", "4f", 0.45, 0.5113, 0.7668]], "relaxed_in": "r²SCAN", "starting_structure": "a calculated one from the Alexandria database"}, "ground_state": {"method": "r²SCAN", "program": "our DFT code", "energy_above_hull_meV_per_atom": 73, "magnetic_order": "antiferromagnetic", "kind_of_order_is_decided_in_this_method": false}, "notes_on_the_results": {"notes": ["The basins leave out 2% of the cell, where the density is under 0.001 electrons per bohr³.", "The remaining notes are on the crystal's structure and ground state.", "The crystal's relaxation began in space group R-3m with 15 atoms in the primitive cell, and didn't keep that symmetry.", "The magnetic order is undecided, since the lowest states are too close to rank with confidence.", "Against the structure on which the magnetic orders were first compared, the lowest one's relaxation strains the crystal by up to 1.5% and shifts atoms by up to 0.34 Å.", "The ground state's Fermi level lies about 0.7 eV above a gap of about 0.7 eV, with 8 electrons between them for every 60 atoms."]}, "run_times": {"this_property": ["Our DFT code, r²SCAN single point with Bader charges (60 atoms, 80 k-points, spin-polarised): 14 min on 16 vCPUs (AMD EPYC)."]}}